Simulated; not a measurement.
{"formula": "MnFe2(PO4)3", "space_group": "Pm", "property": "electric field gradients and quadrupole couplings", "method": {"name": "r²SCAN+U (U = 1.7 eV on Mn and 2.5 eV on Fe)", "program": "dft", "known_error": "In our tests on 74 crystals, none a known magnet or with a U, 83 quadrupole couplings lay typically 10% from the measured ones, but small ones can be far off, and in four salts with nearly degenerate d orbitals Fe's Mössbauer splittings were mostly 1.6 to 3 times too large."}, "notes": ["The gradients are for atoms at rest. Vzz is the tensor's principal value of largest size. A coupling is the size of eQVzz/h, for the isotope's tabulated quadrupole moment Q (Stone, IAEA, INDC(NDS)-0833, 2021). A site's number counts its element's sites in the structure's order.", "The gradients are those of the magnetic state, whose order, uneven filling of the orbitals or slight distortion can give a site a gradient or an asymmetry that the structure's symmetry forbids. Where it makes a site's atoms differ, the largest is given. An NQR line leaves out the hyperfine field of that order, which would split it.", "The remaining notes are on the crystal's structure and ground state.", "In our tests on oxides, the gap in r²SCAN with a U missed measured ones by 0.5 eV on average, and was about as often too wide as too narrow.", "r²SCAN+U can choose the wrong magnetic order, or give one to a crystal that really has none."], "caution": "Some of these results are doubtful; see the notes after them.", "structure": {"cell": {"a": 4.801, "b": 17.541, "c": 9.78, "beta": 90.37}, "sites": [["Mn", "1a", 0.0014, 0, 0.0006], ["Mn", "1a", 0.3496, 0, 0.4998], ["Mn", "2c", 0.3514, 0.3334, 0.4982], ["Fe", "1b", 0.4742, 0.5, 0.942], ["Fe", "1b", 0.87, 0.5, 0.4397], ["Fe", "2c", 0.4771, 0.1667, 0.9414], ["Fe", "2c", 0.869, 0.1672, 0.4396], ["Fe", "2c", 0.9747, 0.3336, 0.9907], ["P", "1a", 0.5223, 0, 0.8149], ["P", "1a", 0.8264, 0, 0.3135], ["P", "1b", 0.0301, 0.5, 0.1226], ["P", "1b", 0.3226, 0.5, 0.6232], ["P", "2c", 0.0308, 0.1682, 0.1235], ["P", "2c", 0.321, 0.1667, 0.6233], ["P", "2c", 0.5234, 0.3335, 0.8089], ["P", "2c", 0.8228, 0.3337, 0.3138], ["O", "1a", 0.1426, 0, 0.3382], ["O", "1a", 0.2066, 0, 0.8395], ["O", "1a", 0.5694, 0, 0.6605], ["O", "1a", 0.779, 0, 0.1586], ["O", "1b", 0.0929, 0.5, 0.2742], ["O", "1b", 0.2619, 0.5, 0.775], ["O", "1b", 0.6324, 0.5, 0.5984], ["O", "1b", 0.7189, 0.5, 0.0969], ["O", "2c", 0.0936, 0.1682, 0.2752], ["O", "2c", 0.139, 0.3336, 0.3389], ["O", "2c", 0.1768, 0.2358, 0.0476], ["O", "2c", 0.1698, 0.099, 0.5494], ["O", "2c", 0.1703, 0.2344, 0.5494], ["O", "2c", 0.1758, 0.4319, 0.0473], ["O", "2c", 0.1715, 0.4323, 0.5496], ["O", "2c", 0.1792, 0.1, 0.0499], ["O", "2c", 0.2128, 0.3336, 0.833], ["O", "2c", 0.2604, 0.167, 0.775], ["O", "2c", 0.582, 0.3333, 0.6557], ["O", "2c", 0.6307, 0.1664, 0.5977], ["O", "2c", 0.6673, 0.0688, 0.8852], ["O", "2c", 0.6732, 0.2656, 0.8827], ["O", "2c", 0.6728, 0.4014, 0.8828], ["O", "2c", 0.6822, 0.0688, 0.383], ["O", "2c", 0.6794, 0.265, 0.3847], ["O", "2c", 0.68, 0.4026, 0.3844], ["O", "2c", 0.7199, 0.1677, 0.0978], ["O", "2c", 0.7741, 0.3337, 0.1603]], "relaxed_in": "r²SCAN+U (U = 1.7 eV on Mn and 2.5 eV on Fe)", "starting_structure": "a calculated one from the Materials Project"}, "values": {"sites": {"Mn1": {"Vzz_1e21_V_per_m2": 2.56, "asymmetry": 0.52, "Vzz_axis": "towards a neighbouring O", "isotope": "55Mn", "quadrupole_coupling_size_MHz": 20.4, "highest_NQR_line_MHz": 5.85}, "Mn2": {"Vzz_1e21_V_per_m2": 2.53, "asymmetry": 0.53, "Vzz_axis": "towards a neighbouring O", "isotope": "55Mn", "quadrupole_coupling_size_MHz": 20.2, "highest_NQR_line_MHz": 5.77}, "Mn3": {"Vzz_1e21_V_per_m2": 2.7, "asymmetry": 0.48, "Vzz_axis": "towards a neighbouring O", "isotope": "55Mn", "quadrupole_coupling_size_MHz": 21.6, "highest_NQR_line_MHz": 6.21}, "Fe1": {"Vzz_1e21_V_per_m2": -8.41, "asymmetry": 0.58}, "Fe2": {"Vzz_1e21_V_per_m2": 7.06, "asymmetry": 0.79}, "Fe3": {"Vzz_1e21_V_per_m2": -7.85, "asymmetry": 0.79}, "Fe4": {"Vzz_1e21_V_per_m2": 7.19, "asymmetry": 0.86}, "Fe5": {"Vzz_1e21_V_per_m2": -7.59, "asymmetry": 0.72}, "P1": {"Vzz_1e21_V_per_m2": -0.86, "asymmetry": 0.42}, "P2": {"Vzz_1e21_V_per_m2": -0.84, "asymmetry": 0.51}, "P3": {"Vzz_1e21_V_per_m2": -2.21, "asymmetry": 0.97}, "P4": {"Vzz_1e21_V_per_m2": 2.17, "asymmetry": 0.78}, "P5": {"Vzz_1e21_V_per_m2": 2.27, "asymmetry": 0.95}, "P6": {"Vzz_1e21_V_per_m2": 2.22, "asymmetry": 0.84}, "P7": {"Vzz_1e21_V_per_m2": 1.7, "asymmetry": 0.44}, "P8": {"Vzz_1e21_V_per_m2": -1.37, "asymmetry": 0.08}, "O1": {"Vzz_1e21_V_per_m2": 10.2, "asymmetry": 0.6, "isotope": "17O", "quadrupole_coupling_size_MHz": 6.32, "highest_NQR_line_MHz": 1.79}, "O2": {"Vzz_1e21_V_per_m2": 10.3, "asymmetry": 0.59, "isotope": "17O", "quadrupole_coupling_size_MHz": 6.36, "highest_NQR_line_MHz": 1.8}, "O3": {"Vzz_1e21_V_per_m2": 10.7, "asymmetry": 0.37, "isotope": "17O", "quadrupole_coupling_size_MHz": 6.62, "highest_NQR_line_MHz": 1.94}, "O4": {"Vzz_1e21_V_per_m2": 10.6, "asymmetry": 0.38, "isotope": "17O", "quadrupole_coupling_size_MHz": 6.58, "highest_NQR_line_MHz": 1.92}, "O5": {"Vzz_1e21_V_per_m2": 9.48, "asymmetry": 0.15, "isotope": "17O", "quadrupole_coupling_size_MHz": 5.87, "highest_NQR_line_MHz": 1.75}, "O6": {"Vzz_1e21_V_per_m2": 9.4, "asymmetry": 0.15, "isotope": "17O", "quadrupole_coupling_size_MHz": 5.82, "highest_NQR_line_MHz": 1.74}, "O7": {"Vzz_1e21_V_per_m2": 9.25, "asymmetry": 0.25, "isotope": "17O", "quadrupole_coupling_size_MHz": 5.73, "highest_NQR_line_MHz": 1.7}, "O8": {"Vzz_1e21_V_per_m2": 9.31, "asymmetry": 0.23, "isotope": "17O", "quadrupole_coupling_size_MHz": 5.77, "highest_NQR_line_MHz": 1.71}, "O9": {"Vzz_1e21_V_per_m2": 9.42, "asymmetry": 0.15, "isotope": "17O", "quadrupole_coupling_size_MHz": 5.83, "highest_NQR_line_MHz": 1.74}, "O10": {"Vzz_1e21_V_per_m2": 10.4, "asymmetry": 0.57, "isotope": "17O", "quadrupole_coupling_size_MHz": 6.41, "highest_NQR_line_MHz": 1.82}, "O11": {"Vzz_1e21_V_per_m2": -8.15, "asymmetry": 0.88, "isotope": "17O", "quadrupole_coupling_size_MHz": 5.04, "highest_NQR_line_MHz": 1.36}, "O12": {"Vzz_1e21_V_per_m2": -8.5, "asymmetry": 0.86, "isotope": "17O", "quadrupole_coupling_size_MHz": 5.26, "highest_NQR_line_MHz": 1.42}, "O13": {"Vzz_1e21_V_per_m2": -8.52, "asymmetry": 0.84, "isotope": "17O", "quadrupole_coupling_size_MHz": 5.27, "highest_NQR_line_MHz": 1.43}, "O14": {"Vzz_1e21_V_per_m2": -8.17, "asymmetry": 0.85, "isotope": "17O", "quadrupole_coupling_size_MHz": 5.06, "highest_NQR_line_MHz": 1.37}, "O15": {"Vzz_1e21_V_per_m2": -8.48, "asymmetry": 0.85, "isotope": "17O", "quadrupole_coupling_size_MHz": 5.25, "highest_NQR_line_MHz": 1.42}, "O16": {"Vzz_1e21_V_per_m2": -8.62, "asymmetry": 0.83, "isotope": "17O", "quadrupole_coupling_size_MHz": 5.34, "highest_NQR_line_MHz": 1.45}, "O17": {"Vzz_1e21_V_per_m2": 9.25, "asymmetry": 0.27, "isotope": "17O", "quadrupole_coupling_size_MHz": 5.73, "highest_NQR_line_MHz": 1.69}, "O18": {"Vzz_1e21_V_per_m2": 9.4, "asymmetry": 0.15, "isotope": "17O", "quadrupole_coupling_size_MHz": 5.82, "highest_NQR_line_MHz": 1.74}, "O19": {"Vzz_1e21_V_per_m2": 10.3, "asymmetry": 0.33, "isotope": "17O", "quadrupole_coupling_size_MHz": 6.4, "highest_NQR_line_MHz": 1.88}, "O20": {"Vzz_1e21_V_per_m2": 9.27, "asymmetry": 0.25, "isotope": "17O", "quadrupole_coupling_size_MHz": 5.74, "highest_NQR_line_MHz": 1.7}, "O21": {"Vzz_1e21_V_per_m2": 8.24, "asymmetry": 0.8, "isotope": "17O", "quadrupole_coupling_size_MHz": 5.1, "highest_NQR_line_MHz": 1.4}, "O22": {"Vzz_1e21_V_per_m2": -7.95, "asymmetry": 0.92, "isotope": "17O", "quadrupole_coupling_size_MHz": 4.92, "highest_NQR_line_MHz": 1.32}, "O23": {"Vzz_1e21_V_per_m2": -7.93, "asymmetry": 0.92, "isotope": "17O", "quadrupole_coupling_size_MHz": 4.91, "highest_NQR_line_MHz": 1.31}, "O24": {"Vzz_1e21_V_per_m2": 8.28, "asymmetry": 0.77, "isotope": "17O", "quadrupole_coupling_size_MHz": 5.12, "highest_NQR_line_MHz": 1.41}, "O25": {"Vzz_1e21_V_per_m2": 8.17, "asymmetry": 0.85, "isotope": "17O", "quadrupole_coupling_size_MHz": 5.06, "highest_NQR_line_MHz": 1.37}, "O26": {"Vzz_1e21_V_per_m2": 8.16, "asymmetry": 0.84, "isotope": "17O", "quadrupole_coupling_size_MHz": 5.05, "highest_NQR_line_MHz": 1.37}, "O27": {"Vzz_1e21_V_per_m2": 9.28, "asymmetry": 0.24, "isotope": "17O", "quadrupole_coupling_size_MHz": 5.74, "highest_NQR_line_MHz": 1.7}, "O28": {"Vzz_1e21_V_per_m2": 9.79, "asymmetry": 0.21, "isotope": "17O", "quadrupole_coupling_size_MHz": 6.06, "highest_NQR_line_MHz": 1.8}}}, "ground_state": {"method": "r²SCAN+U", "program": "dft", "energy_above_hull_meV_per_atom": 8, "magnetic_order": "antiferromagnetic"}, "notes_on_the_results": {"notes": ["By Löwdin's projections, Mn1's d orbitals hold 4.95 electrons, and dxy + dx²−y² − (dxz + dyz)/2 − dz² is +0.42, with z along the axis of Vzz; Mn2's d orbitals hold 4.95 electrons, and dxy + dx²−y² − (dxz + dyz)/2 − dz² is +0.41, with z along the axis of Vzz; Mn3's d orbitals hold 4.95 electrons, and dxy + dx²−y² − (dxz + dyz)/2 − dz² is +0.42, with z along the axis of Vzz. These counts move charge from anions to cations, so they compare only between sites with like neighbours, and to about 0.03 electron. A positive imbalance makes Vzz more positive, but uneven p orbitals, which aren't counted, often outweigh it.", "Where the asymmetry is near 1, Vzz's sign and axis say little.", "The remaining notes are on the crystal's structure and ground state.", "The electrons with a U may settle in several states, and this is the lowest that a search found in this cell."]}, "run_times": {"this_property": ["r²SCAN+U single point with electric field gradients (144 atoms, 28 k-points, spin-polarised): 11 min on 32 vCPUs (Intel Xeon).", "r²SCAN+U single point (144 atoms, 28 k-points, spin-polarised): 16 min on 32 vCPUs (Intel Xeon).", "Together these used 14 vCPU-hours."]}}